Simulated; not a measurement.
{"formula": "MgZnS2", "space_group": "P-4m2", "property": "point defect", "of": {"defect": "interstitial S"}, "method": {"name": "r²SCAN supercell at one k-point, searched from several starting structures in PBEsol, corrected for its size, and set against HSE06's band edges", "program": "VASP 6.6.1, with our DFT code for the band edges and the permittivity, and pydefect 0.10.1 for the correction", "known_error": "This sort of defect wasn't checked systematically, but donors' levels deeper than 0.1 eV were 0.4 eV from measured ones on average, and anion vacancies' 0.6 eV; formation energies were 0.5 eV off for Schottky and Frenkel pairs, nearly all in halides, and a like calculation of neutral oxygen vacancies was 0.8 eV off."}, "notes": ["The remaining notes are on the crystal's structure and ground state.", "The gap in r²SCAN is typically 20 to 30% too narrow, by our tests."], "caution": "Some of these results are doubtful; see the notes after them.", "values": {"host_band_gap_eV": 3.81, "stable_charges": [1, 0, -2], "transition_levels": [{"charges": "+1/0", "above_valence_band_eV": 0.49, "below_conduction_band_eV": 3.32}, {"charges": "0/-2", "above_valence_band_eV": 3.08, "below_conduction_band_eV": 0.73}], "formation_energy_with_fermi_level_at_valence_band_top_eV": {"+4": 1.45, "+3": 1.34, "+2": 1.01, "+1": 0.87, "0": 1.35, "-2": 7.51}, "formation_energy_with_fermi_level_in_mid_gap_eV": 1.35, "growth_for_these_energies": {"favours_the_defect": "most", "chemical_potentials_from_elements_at_0_K_eV": {"S": 0.0}, "in_equilibrium_with": ["the phases into which the crystal would decompose, in its place", "elemental S"]}, "opposite_growth": {"chemical_potentials_from_elements_at_0_K_eV": {"S": -1.96}, "in_equilibrium_with": ["the phases into which the crystal would decompose, in its place", "elemental Zn", "solid ZnS from the Materials Project"], "adds_to_formation_energy_eV": 1.96}, "unpaired_electrons": {"+1": 1, "0": 0, "-2": 0}}, "structure": {"cell": {"a": 3.901, "c": 5.545}, "sites": [["Mg", "1a", 0, 0, 0], ["Zn", "1c", 0.5, 0.5, 0.5], ["S", "2g", 0, 0.5, 0.2626]], "relaxed_in": "r²SCAN", "starting_structure": "a calculated one from the Materials Project"}, "ground_state": {"method": "r²SCAN", "program": "our DFT code", "energy_above_hull_meV_per_atom": 31, "magnetic_order": "none"}, "notes_on_the_results": {"notes": ["Charges from +4 to −2 were calculated, in a supercell of 48 atoms whose images lie 10.3 Å apart. There, at one mean-value k-point, away from Γ, VASP relaxed a range of defect structures with PBEsol, and then, with r²SCAN, the best at each charge that the defect held. A relaxation stops, often at its first step in the second functional, once it is predicted to gain under 4 meV more in the first or 8 meV in the second, and that gain is counted. One that runs out of steps may have up to 50 meV left. The size correction (after Kumagai and Oba) uses a static permittivity of 7.2 to 7.5 by axis.", "Aligned by the mean electrostatic potential, HSE06's valence-band top lies 0.46 eV below r²SCAN's, and its conduction-band bottom 0.13 eV above r²SCAN's, whose gap is 3.22 eV with the supercell's settings. Unless it is said below, a deep level stays put while those edges move, so its depth changes by that edge's shift.", "The level (0/−2) takes more than one electron at once (negative U), and there the charge −1 lies 0.22 eV higher with its hole self-trapped (and its self-interaction taken out).", "At a charge of −2, it has 1 Zn at 2.26 Å and 4 Mg at 2.51 to 2.68 Å, and one S atom has moved 1.7 Å away from it. At a charge of 0, it has 1 S at 2.10 Å, 1 Zn at 2.29 Å and 1 Mg at 2.53 Å, and one S atom has moved 1.1 Å away from it. At a charge of +1, with one unpaired electron and 57% of the atoms' spin on two S, it has 1 S at 2.03 Å and 1 Zn at 2.39 Å, and one S atom has moved 1.1 Å away from it.", "At a charge of +4 it or the atoms near it can rearrange, but the best such structure that was found misses being stable by 0.58 eV where it comes nearest: it has 3 S at 2.02 to 2.11 Å, and one Mg atom has moved 2.1 Å away from it.", "These energies put the crystal 31 meV per atom above its competing phases of other formulas, so it is taken as level with them, which narrows the chemical potentials' range or fixes them.", "The following capture's numbers are only for information, and aren't settled, since one of its two states is never stable. At a charge of −1 the defect can capture an electron from the conduction-band bottom, which frees 0.95 eV. The atoms then move, and give 1.13 eV to phonons, which is more than that, so it gives off no light. Of that relaxation, 0.18 eV is the correction for the cell's size, mostly for the ions' polarisation beyond it. The motion and its forces are only those within the cell. By the forces that set off that motion, the phonons' mean energy is 30 meV, and so the Huang–Rhys factor is 38. The two states' parabolas cross 0.01 eV up, which is the classical barrier to capture without light. Any error in HSE06's gap passes into these energies. This capture is at the level (−1/−2), 2.86 eV above the valence-band top and 0.95 eV below the conduction-band bottom. That isn't among the levels above, since the state at a charge of −1 misses being stable by 0.22 eV where it comes nearest. In that state the hole traps itself. It is shared by two S, which close from 3.17 to 2.73 Å and hold 38% and 33% of its orbital. Stiff modes rule the phonons' mean energy, so the Huang–Rhys factor is a lower bound.", "Its structures include those of a second search, for the crystal's doping limits, which chooses its own starting structures and charges. The best structure at a charge of −2 came from the search for a trapped hole, one of whose distortions stays when the hole is taken out. That search was then made again. Each of those new best structures, as PBEsol had it, was also relaxed at the charges beside its own, which gave no clearly lower state in which the defect holds its charge. Such a structure was kept in place of the first search's only if r²SCAN put it over 0.05 eV lower, both with and without the size correction and the band edges' moves. As a check, the structure that traps the hole was relaxed in r²SCAN without it, at a charge of −2. It ended level with the state that is counted, or 0.01 eV below it with the size correction. The values leave that gain out.", "With the Fermi level at the valence-band top, the formation energy is 4.66 eV at a charge of −1. By these runs that charge is never stable.", "With the Fermi level less than 0.05 eV below the conduction-band bottom its energy is below zero, so it would form until it had pushed the Fermi level back.", "The size correction reaches 4.1 eV, so the energy at a charge of +4 and +3 is less sure. Each charge's spin was chosen at a k-point that splits degenerate levels, and in PBEsol unless another came close there, so a higher one may be the true one. Only its likeliest places were calculated, so a lower one may have been missed. Only the nearest neighbours are listed, so longer bonds may be left out. HSE06 often makes so wide a gap too narrow, by a few tenths of an eV or, in the widest, by over 2 eV, so levels may lie further from one edge or both than is given, and one just inside the true gap may be missed. The edges' error also passes into the formation energies of charged states, and of those with a shallow or localised carrier."]}, "run_times": {"this_property": ["Our DFT code, r²SCAN single point (4 atoms, 96 k-points): 4 s on 4 vCPUs (AMD EPYC).", "Our DFT code, HSE06 single point (4 atoms, 64 k-points): 4 s on 16 vCPUs (AMD EPYC).", "Our DFT code, r²SCAN single point with band energies (4 atoms, 216 k-points, bands at 4 k-points): 5 s on 4 vCPUs (Intel Xeon 6975P-C).", "Our DFT code, r²SCAN DFPT Γ-point phonons, permittivity and Born charges with their ground state (4 atoms, 96 k-points, further k-points of its own for the field's response): 24 s on 4 vCPUs (Intel Xeon 6975P-C).", "pydefect, finite-size charge corrections, 44 runs: 1 to 6 s each on 4 vCPUs, summing to 1.8 min.", "Its runs, timed or not, include those on the perfect crystal, and any on an element, but not those behind its hull of competing phases."]}}